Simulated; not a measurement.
{"formula": "Ca3ZrSi2O9", "space_group": "P2_1/c", "property": "point defect", "of": {"defect": "interstitial H"}, "method": {"name": "HSE06 supercell at one k-point, with the atoms held where r²SCAN left them after a search in PBEsol, and corrected for its size", "program": "VASP 6.6.1, with our DFT code for the band gap and the permittivities, and pydefect 0.10.1 for the correction", "known_error": "Hydrogen's levels were 0.09 eV from measured ones on average in eight semiconductors, though in wide gaps it came out deep where a shallow state is also seen."}, "notes": ["Charges from +1 to −3 were calculated, in a supercell of 120 atoms whose images lie 12.6 Å apart. There, at one mean-value k-point, away from Γ, VASP relaxed 16 defect structures with PBEsol, and then, with r²SCAN, the best at each charge that the defect held. A relaxation stops, often at its first step in the second functional, once it is predicted to gain under 4 meV more in the first or 8 meV in the second, and that gain is counted. One that runs out of steps may have up to 50 meV left. The size correction (after Kumagai and Oba) uses a static permittivity of 10.1 to 12.6 by axis.", "A charge more negative than −1 would be unusual for this defect, and isn't counted. Its last electrons may be trapped on the host's atoms beside it.", "Only its likeliest places were calculated, so a lower one may have been missed. Only the nearest neighbours are listed, so longer bonds may be left out.", "The remaining notes are on the crystal's structure and ground state.", "The gap in r²SCAN is typically 20 to 30% too narrow, by our tests."], "caution": "Some of these results are doubtful; see the notes after them.", "structure": {"cell": {"a": 7.374, "b": 10.181, "c": 10.425, "beta": 91.09}, "sites": [["Ca", "4e", 0.1183, 0.1721, 0.0883], ["Ca", "4e", 0.3646, 0.0788, 0.3871], ["Ca", "4e", 0.3732, 0.6955, 0.4003], ["Zr", "4e", 0.1228, 0.5643, 0.1149], ["Si", "4e", 0.1674, 0.6234, 0.6833], ["Si", "4e", 0.4017, 0.1352, 0.809], ["O", "4e", 0.0856, 0.0047, 0.2532], ["O", "4e", 0.095, 0.111, 0.511], ["O", "4e", 0.1063, 0.7363, 0.2436], ["O", "4e", 0.1418, 0.6191, 0.5308], ["O", "4e", 0.3061, 0.5002, 0.2631], ["O", "4e", 0.3425, 0.6083, 0.0154], ["O", "4e", 0.3557, 0.235, 0.2246], ["O", "4e", 0.3792, 0.1679, 0.9585], ["O", "4e", 0.3834, 0.6063, 0.7265]], "relaxed_in": "r²SCAN", "starting_structure": "a measured one from the Crystallography Open Database"}, "values": {"host_band_gap_eV": 6.33, "stable_charges": [1, -1], "further_charges_may_be_stable": true, "transition_levels": [{"charges": "+1/-1", "above_valence_band_eV": 4.3, "below_conduction_band_eV": 2.03}]}, "ground_state": {"method": "r²SCAN", "program": "our DFT code", "energy_above_hull_meV_per_atom": 0, "magnetic_order": "none"}, "notes_on_the_results": {"notes": ["VASP then ran HSE06 on four of the defect's structures and on the perfect cell, with the atoms held. Those are the states that were stable in r²SCAN or might become so, and the hybrid hasn't tested any other charge. The valence-band top is the perfect cell's highest level, moved by r²SCAN's step from its k-point to the true top, and the gap of 6.3 eV is HSE06's by our DFT code.", "As the Fermi level rises through the gap, the defect's charge seems to go from +1 to −1, then −2. (+1/−1) lies 4.30 eV above the valence-band top and 2.03 eV below the conduction-band bottom. It takes more than one electron at once (negative U), and there the charge 0 lies 1.26 eV higher. (−1/−2) isn't settled, and came out 6.24 eV above the valence-band top and 0.09 eV below the conduction-band bottom.", "Counting from the valence-band top, the study from r²SCAN's energies, in the same gap, has (+1/−1) at 4.18 eV.", "At a charge of +1, it has 1 O at 1.00 Å. At a charge of −1, it has 1 Si at 1.70 Å and 1 Zr at 2.09 Å. At a charge of −2, with one unpaired electron and 91% of the atoms' spin on two Zr, it has 1 Si at 1.70 Å and 1 Zr at 2.10 Å.", "That near the conduction-band bottom, and at so high a charge, (−1/−2) may not lie in the gap at all, given the error of the correction for the cell's size.", "HSE06 often makes so wide a gap too narrow, by a few tenths of an eV or, in the widest, by over 2 eV, so levels may lie further from one edge or both than is given, and one just inside the true gap may be missed."]}, "run_times": {"this_property": ["Our DFT code, r²SCAN single point (60 atoms, 12 k-points): 11 s on 16 vCPUs (AMD EPYC).", "Our DFT code, HSE06 single point with band energies (60 atoms, 12 k-points, bands at 4 k-points): 5.7 min on 32 vCPUs (AMD EPYC).", "Our DFT code, r²SCAN single point with band energies (60 atoms, 36 k-points, bands at 4 k-points): 20 s on 16 vCPUs (AMD EPYC).", "Our DFT code, r²SCAN DFPT Γ-point phonons, permittivity and Born charges with their ground state (60 atoms, 12 k-points, further k-points of its own for the field's response): 5.7 min on 16 vCPUs (AMD EPYC).", "pydefect, finite-size charge corrections, 20 runs: 2 to 5 s each on 4 vCPUs, summing to 59 s.", "Its runs, timed or not, include those on the perfect crystal, and the semilocal search for the defect's structures."]}}